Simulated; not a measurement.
{"formula": "CaFeSn(PO4)3", "space_group": "R3c", "property": "magnetic ground state among collinear orders", "method": {"name": "r²SCAN+U (U = 2.5 eV on Fe)", "program": "dft", "known_error": "On oxides and halides with a U in our tests, it told rightly whether a magnet has a net moment or is an antiferromagnet in 158 of 184, missed measured ordered moments by 0.3 μB on average, and gave an order to 10 of 11 that really have none. Its competing phases and elements may have used one too. Put on one zero, their energies agreed within 0.13 meV per atom in nine of ten, but about one magnetic run in fifty ended in another state."}, "notes": ["The moments are spins alone, and a site's is that within a sphere whose radius is about 0.4 of its atom's shortest bond.", "A label such as O1 counts that element's sites, in the structure's order.", "The values with spin–orbit coupling rest on a further run, with no atom moved and the spins started along c. All the others leave it out.", "In our tests on oxides, the gap in r²SCAN with a U missed measured ones by 0.5 eV on average, and was about as often too wide as too narrow."], "caution": "Some of these results are doubtful; see the notes after them.", "values": {"magnetic_order": "antiferromagnetic", "kind_of_order_is_decided_in_this_method": true, "net_moment_μB_per_formula_unit": 0.0, "site_moments_μB": {"Fe": [4.05, -4.05], "O1": [0.07, -0.07], "O4": [0.05, -0.05]}, "with_spin_orbit": {"sizes_of_spin_moments_μB": {"Fe": 4.04}}, "without_it_on_the_same_k_points": {"sizes_of_spin_moments_μB": {"Fe": 4.05}}, "list_of_orders": [{"order": "the ground state's order (spins opposed in all of the Fe–Fe pairs at 6.19 Å)", "energy_meV_per_magnetic_atom": -17.2}, {"order": "spins opposed in 2/3 of the Fe–Fe pairs at 6.19 Å", "energy_meV_per_magnetic_atom": -11.5}, {"order": "spins opposed in half of the Fe–Fe pairs at 6.19 Å", "energy_meV_per_magnetic_atom": -8.7}, {"order": "spins opposed in 1/3 of the Fe–Fe pairs at 6.19 Å", "energy_meV_per_magnetic_atom": -5.8}, {"order": "parallel spins", "energy_meV_per_magnetic_atom": 0}]}, "structure": {"cell": {"a": 8.639, "c": 21.997}, "sites": [["Ca", "6a", 0, 0, -0.0001], ["Fe", "6a", 0, 0, 0.1445], ["Sn", "6a", 0, 0, 0.35], ["P", "18b", 0.0013, 0.2936, 0.246], ["O", "18b", 0.0072, 0.1973, 0.1894], ["O", "18b", 0.0172, 0.184, 0.9134], ["O", "18b", 0.1423, 0.4566, 0.9719], ["O", "18b", 0.1686, 0.4789, 0.2472]], "relaxed_in": "r²SCAN+U (U = 2.5 eV on Fe)", "starting_structure": "a calculated one from the Materials Project"}, "ground_state": {"method": "r²SCAN+U", "program": "dft", "energy_above_hull_meV_per_atom": 0}, "notes_on_the_results": {"notes": ["By their coarse meshes of k-points, the list's energies can be several meV off.", "Spins are opposed in all of the Fe–Fe pairs at 6.19 Å and in none at 8.64 Å. The spins form alternating (001) layers, 3.7 Å apart. With its spins parallel, the net moment is 5.00 μB per formula unit, which counts the spin outside the spheres too.", "This is the lowest state found from six collinear starts. The list's distances and energies, per Fe, are from rougher runs with fewer k-points, on the structure relaxed from parallel spins. With the full k-points, and relaxed only where that promised a gain, this state lies 17.2 meV per Fe below parallel spins. Relaxing this order promised next to no gain, so its structure is the one to which the parallel start relaxed. The list leaves out the state without moments, which lies at +3338."]}}